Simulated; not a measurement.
{"material": "amorphous Al₀.₆Si₀.₄O₁.₀₃N₀.₄₄ on InP", "family": "amorphous insulators on silicon, germanium and other cubic channels", "design": {"channel": "InP", "host": "Al", "guest": "Si", "share": 0.4, "nitrogen": 0.3}, "what": "one periodic stack of amorphous Al₀.₆Si₀.₄O₁.₀₃N₀.₄₄ and InP(001), with two interfaces", "formula": "Al42In48N34O80P40Si28", "method": "A stack is periodic, with two abrupt interfaces on InP(001), and has no native oxide, interlayer, hydrogen or fixed charge. Both of the channel's faces end in In. The insulator has just enough extra anions to take the electrons of the faces' cut bonds. The insulator was melted and quenched between the faces by the learned potential PET-MAD, with every mass set to 25 u, under restraints that keep the channel whole, its back bonds free of anions, the anions apart and the film unpolarised. Then r²SCAN relaxed it for up to about eight steps at one k-point, with the channel's inner planes held, and lined up the two sides by the potentials at their atoms. The insulator's edges are medians over 6 cells of the glass alone, which PET-MAD quenched and r²SCAN relaxed. They are from PBE0 with 1/ε∞ of exact exchange, in one snapshot of PET-MAD's zero-point and 300 K vibrations. The channel's edges are HSE06's at r²SCAN's lattice, with the valence edge raised as spin–orbit coupling raises r²SCAN's. The code is our DFT code, but for the channel's lattice and spin–orbit shift and the glass's ε∞, which are VASP's.", "check_against_measurements": {"summary": "This method failed its check, against internal photoemission from one group on 12 channels and photoemission from seven groups on silicon. Between channels, a change in the insulator's conduction edge over the channel's valence edge was 0.68 eV off (root mean square), where 0.5 was allowed and predicting no change gives 0.70. A change of insulator was 0.69 eV off for electrons, against 0.64, and 0.87 for holes, against 0.92. Without silica, both were about twice as far off as predicting no change. Against internal photoemission, the conduction edges of insulators other than silica lay 0.5 eV too low on silicon, on average, and 0.5 eV too high on germanium. Barriers for holes were 0.7 eV too high on average, and Al₂O₃'s and HfO₂'s on silicon 0.9 to 2.3 eV too high. Nine of the alloy channels weren't compared, SiGe among them. The channel's gap, which the barrier for electrons subtracts, is unchecked, as are the density, the permittivity and the bonds.", "properties": {}}, "caveats": ["The potential feels no long-range field, and it sets where the ions near the interface end up, and so the interface's dipole. Melting eight pairs again in r²SCAN moved their mean barriers by up to 0.7 eV, and the standard errors leave that out.", "A stack has a gap if r²SCAN gives it over 0.3 eV at its one k-point. The others are averaged in, and the mean is unsound if they are the majority.", "By our own rule, a cell is partly crystallised if its cations' strongest Bragg peak is over half a perfect crystal's. Glassy ones have 0.15 to 0.4 of it, and some lie between.", "The hybrid's gaps of these glasses can miss those of real films by about 2 eV either way. Silica's is 9.9 eV against a measured 8.9 (Afanas'ev and Stesmans, 2000)."], "against_photoemission": "This very pair wasn't compared. In the check's Al₂O₃ on InP, the insulator's conduction edge over the channel's valence edge is within 0.1 eV of one group's measured value, and the barrier for holes is 1.08 eV above what follows from that group's gap of the insulator. Nitrogen moves the valence edge, and this design may miss by another amount.", "this_stack": {"electron_barrier_ev": 2.744, "hole_barrier_ev": 2.225, "r2scan_gap_at_one_k_point_ev": 0.033}, "mean_of_all_stacks": {"electron_barrier_ev": 3.11, "hole_barrier_ev": 1.859, "percent_with_a_gap": 80.0}, "partly_crystallised": false, "strongest_bragg_peak_of_the_cations": 0.134, "mean_atom_of_the_channel_faces": {"bonds_to_insulator_anions": 2.0, "bonds_to_insulator_cations": 0.562, "bonds_along_the_face": 0.0, "share_with_under_four_bonds": 0.25}, "largest_force_left_ev_angstrom": 0.077, "quench_ps": 13.8, "structure_from_learned_potential": {"lattice_angstrom": [[11.81, 0.0, 0.0], [0.0, 11.81, 0.0], [0.0, 0.0, 32.299]], "sites_fractional": [["In", 0.9656, 0.0104, 0.4619], ["In", 0.2889, 0.2167, 0.4786], ["In", 0.046, 0.5262, 0.4494], ["In", 0.2657, 0.783, 0.4528], ["In", 0.5219, 0.0243, 0.4486], ["In", 0.7443, 0.2688, 0.4444], ["In", 0.4835, 0.4723, 0.4561], ["In", 0.7692, 0.7594, 0.4424], ["P", 0.1484, 0.3632, 0.4174], ["P", 0.3712, 0.133, 0.4111], ["P", 0.122, 0.8988, 0.4146], ["P", 0.3766, 0.6279, 0.4139], ["P", 0.6115, 0.3834, 0.4024], ["P", 0.8823, 0.1406, 0.4089], ["P", 0.6312, 0.8814, 0.4059], ["P", 0.888, 0.6166, 0.4081], ["In", 0.0162, 0.2637, 0.3658], ["In", 0.2513, 0.004, 0.3657], ["In", 0.0098, 0.7607, 0.3664], ["In", 0.2524, 0.501, 0.367], ["In", 0.4944, 0.248, 0.3629], ["In", 0.759, 0.0085, 0.3632], ["In", 0.4989, 0.7471, 0.3654], ["In", 0.7516, 0.5015, 0.3633], ["P", 0.125, 0.125, 0.3199], ["P", 0.375, 0.375, 0.3199], ["P", 0.125, 0.625, 0.3199], ["P", 0.375, 0.875, 0.3199], ["P", 0.625, 0.125, 0.3199], ["P", 0.875, 0.375, 0.3199], ["P", 0.625, 0.625, 0.3199], ["P", 0.875, 0.875, 0.3199], ["In", 0.0, 0.0, 0.2742], ["In", 0.25, 0.25, 0.2742], ["In", 0.0, 0.5, 0.2742], ["In", 0.25, 0.75, 0.2742], ["In", 0.5, 0.0, 0.2742], ["In", 0.75, 0.25, 0.2742], ["In", 0.5, 0.5, 0.2742], ["In", 0.75, 0.75, 0.2742], ["P", 0.125, 0.375, 0.2285], ["P", 0.375, 0.125, 0.2285], ["P", 0.125, 0.875, 0.2285], ["P", 0.375, 0.625, 0.2285], ["P", 0.625, 0.375, 0.2285], ["P", 0.875, 0.125, 0.2285], ["P", 0.625, 0.875, 0.2285], ["P", 0.875, 0.625, 0.2285], ["In", 0.0, 0.25, 0.1828], ["In", 0.25, 0.0, 0.1828], ["In", 0.0, 0.75, 0.1828], ["In", 0.25, 0.5, 0.1828], ["In", 0.5, 0.25, 0.1828], ["In", 0.75, 0.0, 0.1828], ["In", 0.5, 0.75, 0.1828], ["In", 0.75, 0.5, 0.1828], ["P", 0.125, 0.125, 0.1371], ["P", 0.375, 0.375, 0.1371], ["P", 0.125, 0.625, 0.1371], ["P", 0.375, 0.875, 0.1371], ["P", 0.625, 0.125, 0.1371], ["P", 0.875, 0.375, 0.1371], ["P", 0.625, 0.625, 0.1371], ["P", 0.875, 0.875, 0.1371], ["In", 0.999, 0.0058, 0.0904], ["In", 0.2586, 0.2444, 0.0897], ["In", 0.0039, 0.498, 0.092], ["In", 0.2603, 0.7407, 0.091], ["In", 0.5024, 0.9998, 0.0912], ["In", 0.757, 0.2447, 0.0903], ["In", 0.5017, 0.4975, 0.092], ["In", 0.7438, 0.7578, 0.0927], ["P", 0.1479, 0.3908, 0.0448], ["P", 0.3848, 0.1196, 0.0409], ["P", 0.1317, 0.8713, 0.0451], ["P", 0.4042, 0.6373, 0.0422], ["P", 0.6187, 0.3622, 0.047], ["P", 0.8977, 0.1421, 0.0393], ["P", 0.6413, 0.8931, 0.0431], ["P", 0.8692, 0.6257, 0.0498], ["In", 0.0194, 0.294, 0.9945], ["In", 0.2656, 0.9757, 0.9992], ["In", 0.9763, 0.7673, 0.0091], ["In", 0.2895, 0.5019, 0.9995], ["In", 0.5219, 0.2359, 0.9917], ["In", 0.7635, 0.0281, 0.9933], ["In", 0.5223, 0.7826, 0.9911], ["In", 0.7366, 0.502, 0.0089], ["Si", 0.604, 0.9997, 0.7719], ["O", 0.8808, 0.4157, 0.9858], ["N", 0.2472, 0.3572, 0.7993], ["O", 0.036, 0.346, 0.5965], ["O", 0.1561, 0.7165, 0.9132], ["Al", 0.967, 0.0388, 0.7983], ["N", 0.5046, 0.7465, 0.5351], ["O", 0.94, 0.7649, 0.557], ["N", 0.3033, 0.3369, 0.8889], ["Al", 0.1351, 0.9466, 0.7507], ["Si", 0.6353, 0.7749, 0.8025], ["Al", 0.9284, 0.529, 0.7265], ["O", 0.8251, 0.6743, 0.6317], ["Al", 0.5309, 0.024, 0.58], ["O", 0.3717, 0.8253, 0.6368], ["O", 0.6913, 0.727, 0.579], ["Al", 0.7021, 0.7137, 0.7106], ["N", 0.8469, 0.0043, 0.5209], ["N", 0.2967, 0.5344, 0.9289], ["O", 0.2711, 0.7825, 0.5186], ["N", 0.4224, 0.3367, 0.5001], ["N", 0.6077, 0.7302, 0.6648], ["O", 0.3996, 0.9568, 0.5709], ["Si", 0.9032, 0.0978, 0.5561], ["O", 0.4932, 0.9866, 0.7371], ["Al", 0.6276, 0.0299, 0.9164], ["Si", 0.7067, 0.7587, 0.6287], ["Al", 0.2898, 0.3128, 0.7351], ["Al", 0.4972, 0.426, 0.6101], ["Al", 0.5531, 0.2568, 0.5139], ["O", 0.8042, 0.5489, 0.5413], ["Al", 0.55, 0.5548, 0.8294], ["O", 0.8785, 0.5668, 0.922], ["O", 0.3749, 0.7336, 0.7159], ["O", 0.992, 0.5604, 0.6006], ["Al", 0.3031, 0.7065, 0.9185], ["O", 0.384, 0.3564, 0.9721], ["O", 0.3257, 0.0152, 0.8388], ["O", 0.5349, 0.5362, 0.5785], ["Al", 0.227, 0.6418, 0.5286], ["Al", 0.9471, 0.4237, 0.6264], ["N", 0.1199, 0.4782, 0.8479], ["Al", 0.7285, 0.1753, 0.8227], ["N", 0.6646, 0.541, 0.8707], ["O", 0.4243, 0.4798, 0.8373], ["O", 0.7711, 0.9785, 0.9239], ["Si", 0.0443, 0.7042, 0.7488], ["O", 0.595, 0.3029, 0.6098], ["Al", 0.8913, 0.2889, 0.7783], ["O", 0.0307, 0.33, 0.7858], ["Si", 0.192, 0.9864, 0.8448], ["O", 0.3438, 0.831, 0.7906], ["N", 0.8882, 0.2269, 0.7202], ["Al", 0.4402, 0.8355, 0.8311], ["O", 0.1867, 0.5063, 0.5535], ["O", 0.6241, 0.9408, 0.5458], ["Al", 0.8657, 0.6376, 0.5783], ["Al", 0.0288, 0.9895, 0.631], ["N", 0.9786, 0.7101, 0.854], ["O", 0.9851, 0.8677, 0.9136], ["O", 0.8597, 0.0243, 0.6807], ["O", 0.4118, 0.9107, 0.4768], ["N", 0.3178, 0.2124, 0.8972], ["Al", 0.1049, 0.2716, 0.5609], ["O", 0.6636, 0.3592, 0.5347], ["Si", 0.3876, 0.4132, 0.9256], ["O", 0.1242, 0.0172, 0.801], ["Si", 0.2225, 0.1186, 0.9191], ["O", 0.7739, 0.3169, 0.8171], ["Al", 0.0222, 0.2361, 0.9073], ["O", 0.9785, 0.4447, 0.6804], ["Al", 0.4072, 0.1273, 0.8618], ["Si", 0.3028, 0.7394, 0.7578], ["N", 0.6757, 0.3737, 0.7105], ["O", 0.4431, 0.3551, 0.7461], ["O", 0.6313, 0.743, 0.7544], ["O", 0.2438, 0.0748, 0.5164], ["O", 0.159, 0.7898, 0.7501], ["O", 0.3543, 0.3811, 0.5921], ["O", 0.7547, 0.8832, 0.6243], ["Si", 0.7531, 0.2248, 0.9189], ["O", 0.5285, 0.7027, 0.8248], ["O", 0.2009, 0.317, 0.5228], ["N", 0.6583, 0.1551, 0.955], ["O", 0.7577, 0.7403, 0.8222], ["N", 0.6082, 0.1393, 0.7869], ["O", 0.9053, 0.9399, 0.8283], ["Al", 0.1182, 0.512, 0.687], ["Si", 0.6005, 0.1914, 0.6434], ["O", 0.7948, 0.4202, 0.4748], ["O", 0.0765, 0.2498, 0.8578], ["N", 0.3492, 0.1682, 0.7511], ["Al", 0.3022, 0.9377, 0.6152], ["O", 0.7394, 0.2046, 0.6571], ["Si", 0.3531, 0.3652, 0.8362], ["N", 0.2981, 0.0102, 0.9387], ["O", 0.1205, 0.1793, 0.9457], ["O", 0.1589, 0.6903, 0.5801], ["O", 0.7003, 0.1586, 0.877], ["O", 0.9012, 0.0489, 0.6038], ["Si", 0.7726, 0.2765, 0.6981], ["N", 0.0704, 0.1119, 0.6649], ["Si", 0.9633, 0.1094, 0.7014], ["O", 0.825, 0.7982, 0.6991], ["Si", 0.3049, 0.401, 0.6434], ["N", 0.0413, 0.5768, 0.7736], ["O", 0.9445, 0.7889, 0.7657], ["Al", 0.1624, 0.4525, 0.9019], ["Al", 0.5162, 0.3623, 0.6991], ["O", 0.2817, 0.6184, 0.7776], ["Al", 0.1902, 0.5054, 0.7786], ["N", 0.2541, 0.2844, 0.6695], ["Al", 0.3963, 0.8584, 0.5272], ["O", 0.521, 0.4079, 0.9136], ["Si", 0.2035, 0.1632, 0.6478], ["N", 0.5759, 0.905, 0.811], ["N", 0.1476, 0.9509, 0.5857], ["Al", 0.8948, 0.7997, 0.8188], ["Si", 0.8497, 0.8641, 0.9266], ["O", 0.8682, 0.528, 0.8391], ["O", 0.8598, 0.863, 0.9783], ["O", 0.2014, 0.4462, 0.7264], ["O", 0.4369, 0.2515, 0.8291], ["Si", 0.1601, 0.0692, 0.5555], ["N", 0.5986, 0.5531, 0.4979], ["O", 0.191, 0.1738, 0.5927], ["Si", 0.719, 0.4789, 0.511], ["Al", 0.4808, 0.226, 0.7754], ["Si", 0.3685, 0.0406, 0.7356], ["N", 0.0336, 0.1381, 0.54], ["N", 0.0214, 0.6475, 0.7001], ["O", 0.1546, 0.8579, 0.8539], ["O", 0.8506, 0.4274, 0.7561], ["Si", 0.5052, 0.6009, 0.5357], ["Al", 0.8688, 0.8487, 0.5194], ["O", 0.7344, 0.7865, 0.5071], ["N", 0.9892, 0.0082, 0.7402], ["Al", 0.0691, 0.8088, 0.5885], ["O", 0.3851, 0.8058, 0.8824], ["O", 0.5205, 0.2198, 0.6809], ["N", 0.4365, 0.4437, 0.661], ["O", 0.8713, 0.1492, 0.8014], ["O", 0.8873, 0.1913, 0.9226], ["N", 0.6368, 0.1536, 0.478], ["O", 0.6431, 0.5519, 0.9579], ["Si", 0.6463, 0.4727, 0.9164], ["Al", 0.3134, 0.4124, 0.539], ["Al", 0.7437, 0.4564, 0.8303], ["O", 0.1498, 0.6327, 0.4813], ["Al", 0.8153, 0.638, 0.8779], ["O", 0.5532, 0.9132, 0.9453], ["Si", 0.0674, 0.7874, 0.8844], ["O", 0.1421, 0.0616, 0.8822], ["Al", 0.4164, 0.918, 0.9209], ["Al", 0.0067, 0.5719, 0.8306], ["O", 0.3664, 0.7917, 0.959], ["Si", 0.1339, 0.5574, 0.5963], ["N", 0.7583, 0.3714, 0.9185], ["Al", 0.9335, 0.7407, 0.6661], ["O", 0.7233, 0.9645, 0.7493], ["N", 0.1986, 0.5065, 0.6387], ["Si", 0.7184, 0.4738, 0.7465], ["O", 0.2609, 0.9676, 0.7245], ["Si", 0.8914, 0.4379, 0.9353], ["Si", 0.1135, 0.3441, 0.8249], ["O", 0.4975, 0.0349, 0.8882], ["O", 0.918, 0.8386, 0.4682], ["O", 0.7833, 0.7642, 0.905], ["N", 0.0299, 0.385, 0.9282], ["Si", 0.6336, 0.7997, 0.5415], ["N", 0.6434, 0.5, 0.788], ["O", 0.7895, 0.1845, 0.5573], ["O", 0.3691, 0.5618, 0.5249], ["O", 0.8105, 0.3956, 0.6128], ["Al", 0.7671, 0.0234, 0.6361], ["Al", 0.6959, 0.0781, 0.5248], ["O", 0.5566, 0.1428, 0.5489], ["Al", 0.7304, 0.3125, 0.5816], ["O", 0.2943, 0.0584, 0.6464], ["Al", 0.851, 0.9255, 0.7268], ["Al", 0.4553, 0.7607, 0.6726], ["N", 0.0162, 0.8405, 0.6391], ["N", 0.6159, 0.0628, 0.6239], ["O", 0.7767, 0.5823, 0.7193]]}, "structure_after_r2scan": {"lattice_angstrom": [[11.81, 0.0, 0.0], [0.0, 11.81, 0.0], [0.0, 0.0, 32.299]], "sites_fractional": [["In", 0.9887, 0.0033, 0.4639], ["In", 0.2699, 0.207, 0.4822], ["In", 0.0386, 0.5202, 0.4497], ["In", 0.2584, 0.7713, 0.4559], ["In", 0.511, 0.0174, 0.4525], ["In", 0.7342, 0.2562, 0.4492], ["In", 0.4717, 0.4615, 0.4596], ["In", 0.7685, 0.7642, 0.4445], ["P", 0.1422, 0.3582, 0.4181], ["P", 0.3628, 0.1285, 0.4139], ["P", 0.1218, 0.884, 0.413], ["P", 0.3732, 0.621, 0.4159], ["P", 0.6064, 0.3764, 0.4058], ["P", 0.8773, 0.1328, 0.4128], ["P", 0.6257, 0.8806, 0.4078], ["P", 0.8798, 0.6142, 0.4095], ["In", 0.007, 0.256, 0.3675], ["In", 0.2484, 0.9994, 0.3662], ["In", 0.0043, 0.7532, 0.3659], ["In", 0.2484, 0.4968, 0.3678], ["In", 0.4895, 0.243, 0.3645], ["In", 0.7564, 0.0071, 0.3649], ["In", 0.4959, 0.7436, 0.3667], ["In", 0.7449, 0.4948, 0.3646], ["P", 0.125, 0.125, 0.3199], ["P", 0.375, 0.375, 0.3199], ["P", 0.125, 0.625, 0.3199], ["P", 0.375, 0.875, 0.3199], ["P", 0.625, 0.125, 0.3199], ["P", 0.875, 0.375, 0.3199], ["P", 0.625, 0.625, 0.3199], ["P", 0.875, 0.875, 0.3199], ["In", 0.0, 0.0, 0.2742], ["In", 0.25, 0.25, 0.2742], ["In", 0.0, 0.5, 0.2742], ["In", 0.25, 0.75, 0.2742], ["In", 0.5, 0.0, 0.2742], ["In", 0.75, 0.25, 0.2742], ["In", 0.5, 0.5, 0.2742], ["In", 0.75, 0.75, 0.2742], ["P", 0.125, 0.375, 0.2285], ["P", 0.375, 0.125, 0.2285], ["P", 0.125, 0.875, 0.2285], ["P", 0.375, 0.625, 0.2285], ["P", 0.625, 0.375, 0.2285], ["P", 0.875, 0.125, 0.2285], ["P", 0.625, 0.875, 0.2285], ["P", 0.875, 0.625, 0.2285], ["In", 0.0, 0.25, 0.1828], ["In", 0.25, 0.0, 0.1828], ["In", 0.0, 0.75, 0.1828], ["In", 0.25, 0.5, 0.1828], ["In", 0.5, 0.25, 0.1828], ["In", 0.75, 0.0, 0.1828], ["In", 0.5, 0.75, 0.1828], ["In", 0.75, 0.5, 0.1828], ["P", 0.125, 0.125, 0.1371], ["P", 0.375, 0.375, 0.1371], ["P", 0.125, 0.625, 0.1371], ["P", 0.375, 0.875, 0.1371], ["P", 0.625, 0.125, 0.1371], ["P", 0.875, 0.375, 0.1371], ["P", 0.625, 0.625, 0.1371], ["P", 0.875, 0.875, 0.1371], ["In", 0.0, 0.001, 0.09], ["In", 0.2549, 0.2463, 0.0905], ["In", 0.9963, 0.5034, 0.0913], ["In", 0.2536, 0.7461, 0.0909], ["In", 0.4998, 0.0001, 0.0915], ["In", 0.7556, 0.2445, 0.0901], ["In", 0.5009, 0.497, 0.0924], ["In", 0.7462, 0.7562, 0.0918], ["P", 0.1366, 0.3868, 0.0466], ["P", 0.3759, 0.1177, 0.0426], ["P", 0.1145, 0.8597, 0.0457], ["P", 0.3939, 0.6315, 0.0442], ["P", 0.6101, 0.356, 0.0482], ["P", 0.8894, 0.133, 0.0404], ["P", 0.6308, 0.8853, 0.0445], ["P", 0.8656, 0.6271, 0.048], ["In", 0.0069, 0.284, 0.9982], ["In", 0.2496, 0.9732, 0.0051], ["In", 0.9896, 0.7354, 0.9936], ["In", 0.2733, 0.4994, 0.0019], ["In", 0.5105, 0.2305, 0.9935], ["In", 0.755, 0.0121, 0.996], ["In", 0.5059, 0.7715, 0.9947], ["In", 0.7287, 0.4995, 0.0117], ["Si", 0.5765, 0.9857, 0.7756], ["O", 0.8636, 0.3993, 0.9899], ["N", 0.2224, 0.3452, 0.8042], ["O", 0.0198, 0.3419, 0.6008], ["O", 0.1362, 0.7017, 0.9163], ["Al", 0.9404, 0.023, 0.8027], ["N", 0.4884, 0.7351, 0.5395], ["O", 0.9206, 0.7578, 0.5612], ["N", 0.2829, 0.3218, 0.894], ["Al", 0.1083, 0.9296, 0.7553], ["Si", 0.6125, 0.76, 0.8056], ["Al", 0.9074, 0.514, 0.7302], ["O", 0.8037, 0.665, 0.6363], ["Al", 0.5085, 0.0129, 0.5832], ["O", 0.348, 0.8126, 0.6422], ["O", 0.6782, 0.7216, 0.582], ["Al", 0.6809, 0.7002, 0.7142], ["N", 0.8187, 0.9962, 0.5296], ["N", 0.2795, 0.5219, 0.9317], ["O", 0.2567, 0.7728, 0.522], ["N", 0.4039, 0.3268, 0.5043], ["N", 0.586, 0.7165, 0.6683], ["O", 0.3777, 0.9444, 0.5755], ["Si", 0.8804, 0.089, 0.562], ["O", 0.4651, 0.973, 0.7411], ["Al", 0.6066, 0.016, 0.9206], ["Si", 0.6851, 0.7491, 0.6325], ["Al", 0.2683, 0.298, 0.7354], ["Al", 0.4763, 0.416, 0.6144], ["Al", 0.5345, 0.2474, 0.5183], ["O", 0.7837, 0.5333, 0.5493], ["Al", 0.5282, 0.5392, 0.8329], ["O", 0.8584, 0.5483, 0.9261], ["O", 0.3545, 0.7176, 0.7206], ["O", 0.9716, 0.5536, 0.6057], ["Al", 0.2841, 0.6921, 0.9214], ["O", 0.3674, 0.3502, 0.9768], ["O", 0.3011, 0.0034, 0.8434], ["O", 0.5151, 0.5281, 0.584], ["Al", 0.2105, 0.6327, 0.532], ["Al", 0.9281, 0.4152, 0.6309], ["N", 0.0933, 0.4612, 0.854], ["Al", 0.7022, 0.1607, 0.826], ["N", 0.6431, 0.5247, 0.8746], ["O", 0.403, 0.4638, 0.8426], ["O", 0.7487, 0.9607, 0.9271], ["Si", 0.0233, 0.6871, 0.7535], ["O", 0.5737, 0.2922, 0.6154], ["Al", 0.8664, 0.2735, 0.7819], ["O", 0.0049, 0.3136, 0.7915], ["Si", 0.1683, 0.9726, 0.8491], ["O", 0.3202, 0.8155, 0.7952], ["N", 0.8661, 0.215, 0.7238], ["Al", 0.419, 0.8188, 0.8346], ["O", 0.1675, 0.4976, 0.557], ["O", 0.5996, 0.93, 0.5486], ["Al", 0.8442, 0.6332, 0.5825], ["Al", 0.0068, 0.9783, 0.6358], ["N", 0.9554, 0.6932, 0.8583], ["O", 0.9642, 0.8499, 0.9172], ["O", 0.8375, 0.0134, 0.685], ["O", 0.4002, 0.9032, 0.481], ["N", 0.301, 0.1977, 0.9035], ["Al", 0.0856, 0.2625, 0.5657], ["O", 0.6428, 0.3495, 0.5413], ["Si", 0.3695, 0.4001, 0.9293], ["O", 0.0983, 0.0018, 0.8057], ["Si", 0.2044, 0.1025, 0.9239], ["O", 0.7493, 0.302, 0.8208], ["Al", 0.004, 0.2161, 0.9116], ["O", 0.9608, 0.4315, 0.6849], ["Al", 0.3863, 0.1127, 0.8661], ["Si", 0.281, 0.724, 0.7621], ["N", 0.6538, 0.3601, 0.7139], ["O", 0.4196, 0.3396, 0.7495], ["O", 0.6081, 0.7277, 0.7577], ["O", 0.222, 0.0669, 0.5215], ["O", 0.138, 0.7726, 0.7548], ["O", 0.3339, 0.3719, 0.5961], ["O", 0.7309, 0.8743, 0.6314], ["Si", 0.7346, 0.2076, 0.9224], ["O", 0.5071, 0.687, 0.8287], ["O", 0.1819, 0.3059, 0.5273], ["N", 0.6426, 0.1399, 0.9589], ["O", 0.7345, 0.7266, 0.8259], ["N", 0.5793, 0.1243, 0.7915], ["O", 0.8819, 0.9242, 0.8338], ["Al", 0.0982, 0.5012, 0.6907], ["Si", 0.5747, 0.1771, 0.6475], ["O", 0.7778, 0.4074, 0.4816], ["O", 0.0597, 0.2323, 0.8625], ["N", 0.3201, 0.1544, 0.7543], ["Al", 0.2813, 0.9261, 0.6198], ["O", 0.7136, 0.1853, 0.6621], ["Si", 0.3288, 0.3509, 0.8405], ["N", 0.2813, 0.9964, 0.9439], ["O", 0.1029, 0.1627, 0.9509], ["O", 0.1393, 0.6807, 0.5835], ["O", 0.6798, 0.1431, 0.8807], ["O", 0.8799, 0.0407, 0.6102], ["Si", 0.753, 0.2663, 0.6999], ["N", 0.0509, 0.0997, 0.6702], ["Si", 0.9414, 0.0969, 0.7058], ["O", 0.8046, 0.7851, 0.7049], ["Si", 0.2843, 0.3918, 0.6471], ["N", 0.0215, 0.5587, 0.7777], ["O", 0.9274, 0.7724, 0.7716], ["Al", 0.1415, 0.4366, 0.9067], ["Al", 0.4946, 0.349, 0.7028], ["O", 0.2609, 0.603, 0.7825], ["Al", 0.1704, 0.4891, 0.7814], ["N", 0.2343, 0.2737, 0.6734], ["Al", 0.3813, 0.8488, 0.531], ["O", 0.5037, 0.3874, 0.918], ["Si", 0.1835, 0.1513, 0.6521], ["N", 0.5521, 0.8892, 0.8144], ["N", 0.1272, 0.9413, 0.5912], ["Al", 0.8719, 0.7843, 0.8231], ["Si", 0.8279, 0.847, 0.9308], ["O", 0.8455, 0.5129, 0.8429], ["O", 0.8459, 0.8472, 0.9818], ["O", 0.1815, 0.4327, 0.7297], ["O", 0.4101, 0.2364, 0.8327], ["Si", 0.1381, 0.0595, 0.5605], ["N", 0.5814, 0.5405, 0.5035], ["O", 0.1731, 0.1643, 0.598], ["Si", 0.7007, 0.4663, 0.5171], ["Al", 0.4524, 0.2103, 0.7788], ["Si", 0.3404, 0.0273, 0.7379], ["N", 0.012, 0.13, 0.548], ["N", 0.9995, 0.6343, 0.7046], ["O", 0.1321, 0.8434, 0.8575], ["O", 0.8277, 0.4133, 0.76], ["Si", 0.4873, 0.5901, 0.5403], ["Al", 0.8523, 0.8473, 0.5234], ["O", 0.7197, 0.7788, 0.5095], ["N", 0.9636, 0.994, 0.7449], ["Al", 0.049, 0.7986, 0.593], ["O", 0.3647, 0.792, 0.8858], ["O", 0.4958, 0.2062, 0.6853], ["N", 0.4152, 0.4326, 0.6654], ["O", 0.8446, 0.1332, 0.8049], ["O", 0.8684, 0.1728, 0.9264], ["N", 0.621, 0.1474, 0.4832], ["O", 0.6242, 0.534, 0.9615], ["Si", 0.6282, 0.4551, 0.92], ["Al", 0.2943, 0.4024, 0.5424], ["Al", 0.7212, 0.4422, 0.8333], ["O", 0.1401, 0.6238, 0.4834], ["Al", 0.7952, 0.6204, 0.8822], ["O", 0.5318, 0.9012, 0.95], ["Si", 0.046, 0.7709, 0.8873], ["O", 0.1208, 0.0444, 0.888], ["Al", 0.3959, 0.9028, 0.9248], ["Al", 0.9845, 0.5551, 0.8345], ["O", 0.3494, 0.7741, 0.9618], ["Si", 0.1136, 0.5475, 0.5998], ["N", 0.7401, 0.3539, 0.9227], ["Al", 0.9124, 0.7298, 0.6707], ["O", 0.6963, 0.9527, 0.7529], ["N", 0.179, 0.4979, 0.6426], ["Si", 0.6962, 0.4602, 0.7498], ["O", 0.2333, 0.9515, 0.729], ["Si", 0.8728, 0.4192, 0.9393], ["Si", 0.0899, 0.3296, 0.8297], ["O", 0.4772, 0.0199, 0.8921], ["O", 0.9108, 0.8399, 0.4736], ["O", 0.762, 0.7449, 0.91], ["N", 0.0118, 0.3658, 0.9332], ["Si", 0.6173, 0.7902, 0.5435], ["N", 0.6217, 0.4861, 0.7915], ["O", 0.7701, 0.1797, 0.5642], ["O", 0.3514, 0.5515, 0.5293], ["O", 0.7905, 0.3767, 0.6231], ["Al", 0.7437, 0.0161, 0.6403], ["Al", 0.6767, 0.0693, 0.53], ["O", 0.5349, 0.1332, 0.5533], ["Al", 0.7103, 0.3036, 0.588], ["O", 0.2747, 0.0464, 0.652], ["Al", 0.8229, 0.9171, 0.7294], ["Al", 0.4334, 0.7461, 0.6768], ["N", 0.9971, 0.8288, 0.6441], ["N", 0.5895, 0.0485, 0.6282], ["O", 0.7552, 0.5687, 0.7231]]}, "definitions": "The barrier for holes is the channel's valence edge less the insulator's, and that for electrons is the insulator's conduction edge less the channel's. By our own rule, the glass's valence edge passes over one filled level for every 20 anions, which in oxides usually puts it 0.2 to 0.7 eV under the highest, and with nitrogen can put it further. Its conduction edge passes over up to as many empty levels that are spread over fewer than ten atoms.", "run_times": ["r²SCAN and HSE06 on the channel's crystal in our DFT code (8 atoms): 28 s on 16 vCPUs (AMD EPYC).", "melt, quench and vibrations of the glass with PET-MAD, 6 runs (124 atoms): 3,126 to 3,215 s each on 4 vCPUs (AMD EPYC).", "r²SCAN relaxation of the glass in our DFT code, 6 runs (124 atoms): 217 to 723 s each on 16 vCPUs (AMD EPYC).", "levels of the glass in our DFT code, once with HSE06 and twice with dielectric-dependent PBE0, 6 runs (124 atoms): 172 to 326 s each on 16 vCPUs (AMD EPYC, Intel Xeon).", "melt and quench of the insulator on the channel with PET-MAD, 10 runs (272 atoms): 812 to 1,761 s each on 16 vCPUs (AMD EPYC, Intel Xeon).", "r²SCAN relaxation of the stack in our DFT code, 10 runs (272 atoms): 129 to 688 s each on 16 vCPUs (AMD EPYC, Intel Xeon)."]}